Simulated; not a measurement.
{"formula": "Ni2Te3Se", "space_group": "C2/m", "property": "relaxed structure and formation energy", "method": {"name": "r²SCAN+rVV10", "program": "dft", "known_error": "On layered crystals in our tests, it missed measured formation enthalpies by 0.08 eV per atom and volumes by 1.9% on average. Its competing phases and elements may have used any of our builds. Put on one zero, their energies agreed within 0.13 meV per atom in nine of ten, but about one magnetic run in fifty ended in another state."}, "notes": ["A learned potential took the relaxation's first steps, and DFT finished it. No distortion of lower symmetry was looked for, except any that an order of spins or orbitals brings, so the crystal may be unstable against one.", "The values with spin–orbit coupling rest on a further run, with no atom moved. All the others leave it out.", "The hull is built from a list of measured and predicted phases of these elements, in the same method. Most of those were relaxed by a learned potential and then loosely by DFT, which in a few left the potential's cell as it was.", "In our tests the cohesive energies of 22 transition metals missed by 0.4 eV per atom on average, and a compound carries its elements' errors in proportion.", "The states at the Fermi level are averaged over about 0.1 eV.", "A label such as Ni1 counts that element's sites, in the structure's order.", "The formation energy is relative to ferromagnetic fcc Ni, trigonal Te and trigonal Se.", "Our list of phases has no other structure of this formula, so none was compared."], "values": {"formation_energy_eV_per_atom": -0.259, "energy_above_hull_meV_per_atom": 11, "cohesive_energy_eV_per_atom": 3.6, "band_gap_eV": 0.0, "states_at_fermi_level_per_eV_per_atom": 0.5, "unenhanced_sommerfeld_coefficient_mJ_per_K2_per_mol_of_atoms": 1.17, "density_g_per_cm3": 7.44, "volume_Å3_per_atom": 21.54, "magnetic_order": "none", "formation_energy_with_spin_orbit_eV_per_atom": -0.258, "band_gap_with_spin_orbit_eV": 0.0, "states_at_fermi_level_with_spin_orbit_per_eV_per_atom": 0.51, "dimensions_of_bonding": 2, "is_polar": false, "nearest_neighbours_Å": {"Ni–Se": 2.42, "Ni–Te": 2.55}, "neighbours": {"Ni1": "2 Se at 2.44 Å and 4 Te (1 at 2.55 and 3 at 2.57 Å) [NiSe₂Te₄ octahedron, angles 82 to 101°]", "Ni2": "1 Se at 2.42 Å and 5 Te (4 at 2.55 and 1 at 2.58 Å) [NiSeTe₅ octahedron, angles 83 to 98°]", "Te1": "3 Ni at 2.55 Å", "Te2": "3 Ni (2 at 2.55 and 1 at 2.58 Å)", "Te3": "3 Ni at 2.57 Å", "Se": "3 Ni (1 at 2.42 and 2 at 2.44 Å)"}, "shortest_distances_of_other_pairs_Å": {"Ni–Ni": 3.69}, "lowest_mixture_of_other_formulas": [{"formula": "NiTe2", "space_group": "P-3m1", "share_of_atoms": 0.75, "formation_energy_eV_per_atom": -0.245, "structure_is_from": "the Materials Project"}, {"formula": "NiSe2", "space_group": "Pa-3", "share_of_atoms": 0.25, "formation_energy_eV_per_atom": -0.346, "structure_is_from": "the Materials Project"}], "energy_above_that_mixture_meV_per_atom": 11}, "structure": {"cell": {"a": 12.313, "b": 3.779, "c": 12.366, "beta": 116.05}, "sites": [["Ni", "4i", 0.1198, 0, 0.3705], ["Ni", "4i", 0.3767, 0, 0.1285], ["Te", "4i", 0.1104, 0, 0.7282], ["Te", "4i", 0.1439, 0, 0.0184], ["Te", "4i", 0.3521, 0, 0.4784], ["Se", "4i", 0.4051, 0, 0.7639]], "relaxed_in": "r²SCAN+rVV10", "before_relaxation": {"source": "a calculated one from the Alexandria database", "space_group": "C2/m", "cell": {"a": 12.5, "b": 3.809, "c": 12.329, "beta": 115.61}, "sites": [["Ni", "4i", 0.1207, 0, 0.3695], ["Ni", "4i", 0.3767, 0, 0.1267], ["Te", "4i", 0.1061, 0, 0.7259], ["Te", "4i", 0.1474, 0, 0.0239], ["Te", "4i", 0.3502, 0, 0.4765], ["Se", "4i", 0.4074, 0, 0.7677]]}}, "notes_on_the_results": {"notes": ["Through its 4 Te and 2 Se, Ni1 shares edges with 6 Ni. Through its 5 Te and 1 Se, Ni2 shares edges with 6 Ni.", "The strongest bonds, judged by their lengths, form layers, and the shortest contact between those is Te–Te at 3.37 Å.", "The relaxed crystal is itself among the listed phases, one from Alexandria.", "No lower state came from starting with parallel or opposed spins."]}, "run_times": {"relaxation_and_ground_state": ["The learned potential PET-OMat, first guess at the structure, which DFT may not use (12 atoms): 10 s on 4 vCPUs (AMD EPYC).", "r²SCAN+rVV10 single point (12 atoms, 36 k-points, spin-polarised): 25 s on 4 vCPUs (Intel Xeon).", "r²SCAN+rVV10 single point, 10 runs (light settings): from 5 s (12 atoms, 180 k-points) to 46 s (24 atoms, 90 k-points, spin-polarised) on 16 vCPUs, summing to 2.7 min.", "r²SCAN+rVV10 relaxation, 2 runs (12 atoms): 24 s (180 k-points, 7 steps) and 31 s (432 k-points, 4 steps) on 16 vCPUs (AMD EPYC).", "r²SCAN+rVV10 single point with band energies (12 atoms, 225 k-points, bands at 262 k-points): 32 s on 16 vCPUs (AMD EPYC).", "r²SCAN+rVV10 single point with density of states (12 atoms, 100 k-points, 800-point k-mesh for the density of states): 18 s on 16 vCPUs (AMD EPYC).", "r²SCAN+rVV10+SOC single point with density of states (12 atoms, 100 k-points, 800-point k-mesh for the density of states): 64 s on 16 vCPUs (AMD EPYC).", "Together these used 91 vCPU-minutes."]}}